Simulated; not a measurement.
{"formula": "Ti3Nb2Ge3", "space_group": "P6_3/mcm", "property": "plasma frequency and Fermi velocity", "method": {"name": "r²SCAN", "program": "The DFT code and BoltzTraP2 26.3.1", "known_error": "In our tests on 28 metals, its plasma frequencies missed the measured ones by 13% in the median and were mostly too high, most of all in the magnets Fe and FeSn, at 1.7 and 2.6 times the measured."}, "notes": ["BoltzTraP2 interpolated the bands from 16698 irreducible k-points. The sums over the Fermi surface are at 300 K, without spin–orbit coupling. The plasma frequency is Drude's, unscreened. All electrons are taken to have one mean free path λ, which isn't calculated. Correlations that make electrons heavier are left out."], "values": {"plasma_frequency_eV": 2.64, "rms_fermi_velocity_1e5_m_per_s": 2.62, "resistivity_times_mean_free_path_1e-16_ohm_m2": 21.1, "lowest_plasma_frequency_eV": 1.9, "highest_plasma_frequency_eV": 3.71, "resistivity_times_mean_free_path_along_best_axis_1e-16_ohm_m2": 13.9, "resistivity_times_mean_free_path_along_worst_axis_1e-16_ohm_m2": 28.5}, "structure": {"cell": {"a": 7.64, "c": 5.302}, "sites": [["Ti", "6g", 0.2605, 0, 0.25], ["Nb", "4d", "1/3", "2/3", 0], ["Ge", "6g", 0.6198, 0, 0.25]], "relaxed_in": "r²SCAN", "starting_structure": "a calculated one, made by putting other elements into a structure from the Materials Project or the Crystallography Open Database and relaxing it with the learned potential PET-OMat"}, "ground_state": {"method": "r²SCAN", "program": "dft", "energy_above_hull_meV_per_atom": 47, "magnetic_order": "none"}, "notes_on_the_results": {"notes": ["The plasma frequency is 1.90 eV in the ab plane and 3.71 along c, with a root mean square of 2.64. On their own k-mesh, these sums have 0.65 states per eV and atom at the Fermi level.", "The resistivity times λ is 28.5 × 10⁻¹⁶ Ω m² in the ab plane and 13.9 along c, with a harmonic mean of 21.1."]}, "run_times": {"this_property": ["r²SCAN single point with band energies, 35 runs (16 atoms, 200 k-points): from 10 s (bands at 35 k-points) to 81 s (bands at 1,284 k-points) on 16 vCPUs, summing to 29 min.", "BoltzTraP2, band interpolation and Boltzmann transport, 6 runs (16 atoms, 8 bands): from 3 s (35 irreducible k-points) to 59 s (2,850 irreducible k-points) on 4 vCPUs (AMD EPYC), summing to 95 s.", "BoltzTraP2, band interpolation and Boltzmann transport, 2 runs (16 atoms, 8 bands): 6.8 min (8,100 irreducible k-points) and 30 min (16,698 irreducible k-points) on 32 vCPUs (AMD EPYC).", "Together these used 27 vCPU-hours."]}}